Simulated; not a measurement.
{"formula": "Ni5Zn4Al", "space_group": "P4/mmm", "property": "electric field gradients and quadrupole couplings", "method": {"name": "r²SCAN", "program": "our DFT code", "known_error": "In our tests on 74 crystals, 83 quadrupole couplings of various elements lay typically 10% from the measured ones, and within 25% four times in five, though small ones can be far off."}, "notes": ["The gradients are for atoms at rest. Vzz is the tensor's principal value of largest size. A coupling is the size of eQVzz/h, for the isotope's tabulated quadrupole moment Q (Stone, IAEA, INDC(NDS)-0833, 2021). A site's number counts its element's sites in the structure's order."], "caution": "Some of these results are doubtful; see the notes after them.", "values": {"sites": {"Ni1": {"Vzz_1e21_V_per_m2": 1.3, "asymmetry": 0.0, "isotope": "61Ni", "quadrupole_coupling_size_MHz": 5.09, "highest_NQR_line_MHz": 2.55}, "Ni2": {"Vzz_1e21_V_per_m2": 1.24, "asymmetry": 0.0, "isotope": "61Ni", "quadrupole_coupling_size_MHz": 4.86, "highest_NQR_line_MHz": 2.43}, "Ni3": {"Vzz_1e21_V_per_m2": 1.06, "asymmetry": 0.0, "isotope": "61Ni", "quadrupole_coupling_size_MHz": 4.15, "highest_NQR_line_MHz": 2.07}, "Zn1": {"Vzz_1e21_V_per_m2": -1.12, "asymmetry": 0.0, "isotope": "67Zn", "quadrupole_coupling_size_MHz": 3.32, "highest_NQR_line_MHz": 0.995}, "Zn2": {"Vzz_1e21_V_per_m2": -1.13, "asymmetry": 0.0, "isotope": "67Zn", "quadrupole_coupling_size_MHz": 3.32, "highest_NQR_line_MHz": 0.996}, "Al": {"Vzz_1e21_V_per_m2": -0.29, "asymmetry": 0.0, "Vzz_axis": "along c", "isotope": "27Al", "quadrupole_coupling_size_MHz": 1.01, "highest_NQR_line_MHz": 0.303}}}, "structure": {"cell": {"a": 2.716, "c": 15.744}, "sites": [["Ni", "1a", 0, 0, 0], ["Ni", "2g", 0, 0, 0.2002], ["Ni", "2g", 0, 0, 0.4028], ["Zn", "2h", 0.5, 0.5, 0.0999], ["Zn", "2h", 0.5, 0.5, 0.2999], ["Al", "1d", 0.5, 0.5, 0.5]], "relaxed_in": "r²SCAN", "starting_structure": "a calculated one from the Alexandria database"}, "ground_state": {"method": "r²SCAN", "program": "our DFT code", "energy_above_hull_meV_per_atom": 3, "magnetic_order": "none"}, "notes_on_the_results": {"notes": ["By Löwdin's projections, Al's p orbital along the axis of Vzz holds 1.02 electrons, and the two across it 0.82 each on average. These counts move charge from anions to cations, so they compare only between sites with like neighbours, and to about 0.03 electron. In our tests an imbalance of under 0.2 electron followed the gradient poorly.", "The gradient at Ni1, Ni2 and Ni3 is less sure than the known error says. In our repeats of gradients over 0.3 × 10²¹ V/m² that passed our other checks, our DFT code's and VASP's sizes differed by over a quarter at 17 of 48 sites of Ni and 12 of 44 of Ir, against 4% of all others.", "At Ni1, Ni2, Ni3, Zn1 and Zn2, a coarser mesh of k-points may change the gradient by up to a quarter, or by 0.04 × 10²¹ V/m² where it is small."]}, "run_times": {"this_property": ["Our DFT code, r²SCAN single point with electric field gradients (10 atoms, 3,528 k-points): 27 s on 16 vCPUs (AMD EPYC).", "Our DFT code, r²SCAN single point with electric field gradients (10 atoms, 1,734 k-points): 37 s on 4 vCPUs (AMD EPYC).", "Our DFT code, r²SCAN single point (10 atoms, 784 k-points): 49 s on 4 vCPUs (AMD EPYC).", "Together these used 13 vCPU-minutes."]}}